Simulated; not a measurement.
{"formula": "La4TeS3", "space_group": "P6_3/mmc", "property": "band gap", "method": {"name": "HSE06, without phonons or spin–orbit coupling, but for the values that name the coupling", "program": "dft", "known_error": "In our tests HSE06 closed several narrow gaps, of up to 0.3 eV, and an optical one of 0.75 eV. A zero can also be false where the real crystal has a lower symmetry."}, "notes": ["The calculation keeps the crystal's symmetry, so it could miss a gap that needs orbitals or charges to order, or atoms to pair."], "values": {"band_gap_eV": 0.0, "band_gap_with_spin_orbit_eV": 0.0}, "structure": {"cell": {"a": 4.211, "c": 28.429}, "sites": [["La", "4e", 0, 0, 0.1733], ["La", "4f", "1/3", "2/3", 0.0605], ["Te", "2c", "1/3", "2/3", 0.25], ["S", "2a", 0, 0, 0], ["S", "4f", "1/3", "2/3", 0.6169]], "relaxed_in": "r²SCAN+rVV10", "starting_structure": "a calculated one from the Alexandria database"}, "ground_state": {"method": "r²SCAN+rVV10", "program": "dft", "energy_above_hull_meV_per_atom": 12, "band_gap_eV": 0.0, "band_gap_with_spin_orbit_eV": 0.0, "magnetic_order": "none"}, "notes_on_the_results": {"notes": ["When HSE06 is made self-consistent with spin–orbit coupling, there is still no gap."]}, "run_times": {"this_property": ["HSE06 single point with band energies (16 atoms, 49 k-points, bands at 11 k-points): 81 s on 16 vCPUs (AMD EPYC).", "r²SCAN+SOC single point with band energies (16 atoms, 128 k-points, with a search for the band edges over many further k-points): 45 s on 16 vCPUs (AMD EPYC).", "HSE06+SOC single point with band energies (16 atoms, 49 k-points, bands at 5 k-points): 7.0 min on 16 vCPUs (AMD EPYC).", "r²SCAN single point, 2 runs (16 atoms): 8 s (36 k-points) and 37 s (288 k-points) on 4 vCPUs (AMD EPYC).", "r²SCAN single point with band energies (16 atoms, 200 k-points, bands at 78 k-points): 31 s on 16 vCPUs (AMD EPYC).", "Together these used 2.6 vCPU-hours."]}}